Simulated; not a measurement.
{"formula": "YPdSb", "space_group": "F-43m", "property": "lattice thermal conductivity", "of": {"temperature_K": 600}, "method": {"name": "the phonons' Boltzmann equation with three-phonon, four-phonon and isotope scattering, and wave-like tunnelling between branches, on forces from r²SCAN", "program": "The DFT code, phono3py 4.13 and FourPhonon 1.3, with our own scripts for the force constants", "known_error": "In our test of r²SCAN near 300 K on 44 crystals that are bonded in three dimensions, it lay typically 13% above single crystals' measured values and 50% above polycrystals', and one in ten was off by a factor of 2."}, "notes": ["The crystal is taken as perfectly ordered, and any mixing of its elements on one kind of site, as in a solid solution, would usually lower the conductivity, and greatly if their masses differ widely.", "The conductivity is a mean over directions, for the perfect lattice as it is at 0 K, whether or not that survives to this temperature.", "The force constants were fitted to the forces in 78 randomly displaced supercells, without the long-range forces of Born charges, for which the crystal's gap in r²SCAN is too narrow.", "The strongest bonds set the cubic forces' share, which says little of a loosely held atom.", "The carriers' medians are weighted by the heat that each mode carries, and that of the free path needn't be the product of the other two. These medians follow whichever modes still carry the heat, so more scattering can raise them.", "Branches are counted from the lowest at each wavevector.", "The phonons' mesh has 4,913 wavevectors, and a listed mode's share of the heat is that of all its equivalent wavevectors together. The modes nearest Γ also stand for the longer waves that the mesh misses, so their shares, and those of the lowest frequencies, depend on the mesh. The four-phonon rates are sampled at random, so the lifetime and share of a mode that is scattered mostly that way can be far off.", "Tunnelling between branches is in the conductivity, and is left out of the shares of the heat and of the medians.", "The grains' walls are taken to scatter every phonon.", "Wavevectors q are in the reciprocal axes of the conventional cell.", "The values leave out spin–orbit coupling."], "caution": "The crystal's structure or ground state is in some doubt; see the notes after the results.", "values": {"conductivity_W_per_m_K": 3.3, "isotopically_pure_conductivity_W_per_m_K": 3.3, "conductivity_in_100_nm_grains_W_per_m_K": 2.5, "frequency_below_which_heat_is_carried_in_100_nm_grains_cm-1": {"50%": 76, "90%": 127}, "percent_of_heat_by_the_lowest_three_branches_in_100_nm_grains": 81, "lattice_thermal_diffusivity_mm2_per_s": 1.9, "isochoric_heat_capacity_MJ_per_m3_K": 1.73, "heat_carriers": {"median_free_path_nm": 14, "median_speed_km_per_s": 2.3, "median_lifetime_ps": 5.3, "percent_of_heat_capacity_that_carries_half_the_heat": 2.3}, "frequency_below_which_heat_is_carried_cm-1": {"50%": 65, "90%": 122}, "percent_of_heat_by_frequency_cm-1": {"0 to 20": 8, "20 to 40": 23, "40 to 60": 16, "60 to 80": 19, "80 to 100": 14, "100 to 120": 9, "120 to 140": 7, "over 140": 4}, "percent_of_heat_by_branch": {"1": 26, "2": 24, "3": 35, "4": 5, "5": 4, "6": 3, "7 to 9": 2}, "modes_that_carry_the_most_heat": [{"branch": 3, "at": "q = (1/17, 1/17, 1/17)", "equivalent_wavevectors": 8, "frequency_cm-1": 24, "speed_km_per_s": 4.6, "lifetime_ps": 51, "percent_of_heat": 5.7}, {"branch": 3, "at": "q = (2/17, 0, 0)", "equivalent_wavevectors": 6, "frequency_cm-1": 27, "speed_km_per_s": 4.5, "lifetime_ps": 52, "percent_of_heat": 3.8}, {"branch": 3, "at": "q = (3/17, 1/17, 1/17)", "equivalent_wavevectors": 24, "frequency_cm-1": 45, "speed_km_per_s": 4.3, "lifetime_ps": 14, "percent_of_heat": 2.9}, {"branch": 1, "at": "q = (1/17, 1/17, 1/17)", "equivalent_wavevectors": 8, "frequency_cm-1": 13, "speed_km_per_s": 2.4, "lifetime_ps": 70, "percent_of_heat": 2.2}, {"branch": 2, "at": "q = (1/17, 1/17, 1/17)", "equivalent_wavevectors": 8, "frequency_cm-1": 13, "speed_km_per_s": 2.4, "lifetime_ps": 70, "percent_of_heat": 2.2}, {"branch": 3, "at": "q = (2/17, 2/17, 0)", "equivalent_wavevectors": 12, "frequency_cm-1": 39, "speed_km_per_s": 4.4, "lifetime_ps": 16, "percent_of_heat": 1.9}, {"branch": 3, "at": "q = (5/17, 3/17, 1/17)", "equivalent_wavevectors": 48, "frequency_cm-1": 76, "speed_km_per_s": 3.7, "lifetime_ps": 6.8, "percent_of_heat": 1.8}, {"branch": 1, "at": "q = (3/17, 1/17, 1/17)", "equivalent_wavevectors": 24, "frequency_cm-1": 24, "speed_km_per_s": 2.4, "lifetime_ps": 26, "percent_of_heat": 1.7}], "heat_capacity_weighted_anharmonic_linewidth_percent_of_frequency": 1.5, "cubic_forces_at_classical_thermal_displacements_percent_of_harmonic": 23, "four_phonon_percent_of_heat_carrying_phonons_scattering": 15, "tunnelling_percent_of_conductivity": 2}, "structure": {"cell": {"a": 6.575}, "sites": [["Y", "4a", 0, 0, 0], ["Pd", "4c", 0.25, 0.25, 0.25], ["Sb", "4b", 0.5, 0.5, 0.5]], "relaxed_in": "r²SCAN", "starting_structure": "a calculated one from the Materials Project"}, "ground_state": {"method": "r²SCAN", "program": "dft", "energy_above_hull_meV_per_atom": 0, "magnetic_order": "none"}, "notes_on_the_results": {"notes": ["The conductivity would be 24% higher without four-phonon scattering, and 1% higher in the relaxation-time approximation.", "Our own correction for the longest sound waves, which phono3py's mesh samples poorly, gives 8% of the conductivity.", "By the fitted force constants, the lowest optical mode at Γ is 142 cm⁻¹, with 51% of its kinetic energy on Pd and 49% on Sb; and the lowest mode of the waves that double the cell, at L, is 76 cm⁻¹, moving the atoms mostly across the wavevector, with 59% of its kinetic energy on Pd, 21% on Y and 20% on Sb. A mode can be low because its atoms are heavy, so these shares needn't show which atom is held most loosely.", "A separate calculation of its harmonic spectrum, by frozen waves, found no imaginary mode at its own wavevectors.", "The remaining notes are on the crystal's structure and ground state.", "Without spin–orbit coupling, a narrow gap in r²SCAN of a compound of Sb, Te, Hg or Tl can be too wide as well as too narrow."]}, "run_times": {"this_property": ["Drawing of randomly displaced supercells: 1 s on 4 vCPUs (AMD EPYC).", "r²SCAN single point, 71 runs: from 9 s (24 atoms, 3×3×3 k-mesh) to 48 s (30 atoms, 80 k-points) on 16 vCPUs, summing to 24 min.", "r²SCAN single point (30 atoms, 80 k-points): 4 s on one H100 GPU.", "r²SCAN single point, 10 runs: from 19 s (18 atoms, 36 k-points) to 65 s (21 atoms, 54 k-points) on 4 vCPUs, summing to 6.2 min.", "phono3py and FourPhonon, phonon Boltzmann transport with three-phonon scattering and randomly sampled four-phonon processes, after a fit of force constants to given forces (3 atoms, 4,913 three-phonon q-points): 96 s on 16 vCPUs (AMD EPYC).", "Together these used 7.3 vCPU-hours and 4 s of an H100."]}}